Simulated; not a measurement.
{"title": "Diffusion of Au through Mo₂C, by Mo vacancies", "series": ["Au in conducting carbides, on a metal's site", "Guests in Mo₂C, on the Mo site"], "method": "Plane-wave PAW DFT in our DFT code, in a neutral periodic cell of the ideal crystal, of fixed size, at 0 K, with no zero-point energy or spin–orbit coupling. The learned potential PET-OMat-S 1.0 proposed starting structures, and gives none of the values. r²SCAN relaxed them with quicker settings: a 2×2×2 k-mesh, a smearing of 0.2 eV, coarser grids, larger cores for a host's late metals, and plane waves that fade out around 390 eV. r²SCAN's energies are single points at those structures, on a 6×6×5 mesh (interpolated from a coarser one) with that cutoff at 450 eV and a search for lower electronic and magnetic states, and are extrapolated from a smearing of 0.1 eV to none. PBEsol, RPBE and optB86b-vdW gave single points on the coarse mesh, with spin only where r²SCAN has moments and with those structures stretched to each one's own lattice, and take r²SCAN's correction for the mesh.", "search": "The potential found 52 forms and tried 166 paths between them. r²SCAN then made 21 relaxations, screened the saddles that could matter by single points, and made 20 climbing-image elastic bands, from bent starts. No saddle's vibrations were calculated. The search allows one vacancy, within 5.6 Å of the guest, and at most one host atom on a wrong site, so it leaves out clusters of vacancies. This is diffusion through the perfect lattice, while in a real film grain boundaries are often much faster.", "definitions": "The migration barrier is the highest saddle of the lowest path found on which the guest can travel without end, over the defect's lowest form. The pair has to travel as a whole, so the vacancy must also get round the guest, or leave it and come back. A binding energy is positive where the two attract. The activation energies are the highest saddle over the lone guest on its site, with and without the cost of making the vacancy, and hold at low temperature while few guests are paired. But where a vacancy costs less than the binding energy, most guests on these sites are paired in equilibrium, so the one with equilibrium vacancies counts from the pair, and equals the migration barrier. Clusters aren't allowed for. A guest that prefers another sort of site has to pay that difference too. A removed host atom goes to a reservoir at either of two limits. Each is where the host meets that pure element (body-centred cubic Mo; diamond) or, if that comes first, where the other element's vacancies cost nothing. Each method has its own limits, which are named as in r²SCAN. These are outer bounds, which ignore antisites, the host's other compounds and any that the guest would form. A relaxation volume is by how much the defect would swell the crystal at a fixed shape (which the bulk modulus also assumes), and directions are on the conventional cell's three axes.", "known_errors": "Against measurements, the main method's activation energies with equilibrium vacancies, taken at a pure element's chemical potential or midway between the two and not at these records' narrower limits, were 51% off on average (2.25 eV, and at worst 101% too high, for Mo in MoSi₂) for 10 cases in TiC, ZrC, NbC, NiAl, MoSi₂, TiSi₂, CoSi₂ and TiN, and 9 were too high. That misses our mark for the values. The other functionals erred alike. The cell's size and the search's limits explain a part. The rest, which wasn't tested, is probably that real samples are off stoichiometry, and diffuse by clusters of defects or along boundaries. So diffusion in a real film may be many decades faster. The barrier wasn't checked apart from the other terms. In tests, a final mesh 1.6 times as dense moved 9 barriers by 0.01 eV on average (0.4% of their size, and 0.03 eV at most), and 21 vacancies' formation energies by 0.03 eV on average (1.4% of their size, and 0.13 eV at most). Cells of twice the size moved 14 barriers by 0.09 eV on average (3.0% of their size, and 0.39 eV at most), and 12 vacancies' formation energies by 0.07 eV on average (2.3% of their size, and 0.29 eV at most). VASP in our DFT code's place moved 7 barriers by 0.01 eV on average (0.3% of their size, and 0.02 eV at most), and 4 vacancies' formation energies by 0.01 eV on average (0.3% of their size, and 0.02 eV at most). The search can miss a lower path or form. Of 53 routes that a test searched again, twice as hard and with other potentials, 4 ended with a saddle or a resting form over 0.1 eV lower, and 2 with one that much higher, by up to 23% of the barrier. Binding energies are less sure in proportion. The denser mesh moved 7 of them by 0.03 eV on average (9% of their size, and 0.06 eV at most), and the larger cells moved 10 by 0.04 eV (10%, and 0.14 eV at most).", "host": {"name": "Mo₂C", "structure": "anti-α-PbO₂ type", "space_group": "Pbcn (60)", "r²SCAN lattice constants, Å": [4.725, 6.052, 5.209], "r²SCAN bulk modulus, GPa": 308, "supercell": "144 sites, at least 12.05 Å from their images", "formation energy, eV per atom": {"r²SCAN": -0.17, "PBEsol": -0.2, "RPBE": -0.18, "optB86b-vdW": -0.19}, "r²SCAN mean Bader charges, e": {"Mo": 0.8, "C": -1.61}, "r²SCAN chemical potentials, in eV from the pure elements'": {"Mo-rich": {"Mo": 0.0, "C": -0.51}, "C-rich": {"Mo": -0.25, "C": 0.0}}}, "values": {"migration barrier, eV": {"r²SCAN": 2.9, "PBEsol": 3.01, "RPBE": 2.87, "optB86b-vdW": 2.9}, "vacancy's formation energy, eV": {"against pure Mo": {"r²SCAN": 2.52, "PBEsol": 2.93, "RPBE": 2.46, "optB86b-vdW": 2.77}, "Mo-rich": {"r²SCAN": 2.52, "PBEsol": 2.93, "RPBE": 2.46, "optB86b-vdW": 2.77}, "C-rich": {"r²SCAN": 2.27, "PBEsol": 2.63, "RPBE": 2.19, "optB86b-vdW": 2.49}}, "activation energy with equilibrium vacancies, eV": {"Mo-rich": {"r²SCAN": 4.85, "PBEsol": 5.4, "RPBE": 4.79, "optB86b-vdW": 5.12}, "C-rich": {"r²SCAN": 4.6, "PBEsol": 5.1, "RPBE": 4.52, "optB86b-vdW": 4.84}}, "binding energy of the lowest pair, eV": {"r²SCAN": 0.57, "PBEsol": 0.54, "RPBE": 0.53, "optB86b-vdW": 0.56}, "activation energy at a fixed concentration of vacancies, eV": {"r²SCAN": 2.33, "PBEsol": 2.47, "RPBE": 2.33, "optB86b-vdW": 2.35}, "r²SCAN binding energy of a pair 5.59 Å apart, partly with the quicker settings, eV": 0.03, "the path's highest hop that moves the guest": {"in which": "the guest moves 2.88 Å", "its top over the lowest pair, eV": {"r²SCAN": 2.49, "PBEsol": 2.76, "RPBE": 2.41, "optB86b-vdW": 2.69}}, "directions": "That barrier is for travel along [0 0 1] or any equivalent. A vacancy that goes further than 5.6 Å from the guest wasn't tried, and might open more directions at that barrier.", "migration barrier in all three dimensions (an upper bound), eV": {"r²SCAN": 3.04, "PBEsol": 3.08, "RPBE": 2.96, "optB86b-vdW": 2.99}, "agreement": "r²SCAN, PBEsol, RPBE and optB86b-vdW put the migration barrier from 2.87 to 3.01 eV, a spread of 5% of r²SCAN's value."}, "rates": {"about": "Each is log₁₀ of a rate in s⁻¹, as ν exp(−E/kT) with that functional's energy. ν is 3.9 THz, the frequency in a sine-shaped well of the limiting hop's r²SCAN height, length and mass. That leaves out the entropy and the number of equivalent hops, which can add two or more decades, and an error of 0.1 eV is 0.75 decades at 400 °C.", "one pair's passages over the highest saddle": {"100 °C": {"r²SCAN": -26.5, "PBEsol": -28.1, "RPBE": -26.1, "optB86b-vdW": -26.6}, "400 °C": {"r²SCAN": -9.1, "PBEsol": -10.0, "RPBE": -8.9, "optB86b-vdW": -9.1}, "800 °C": {"r²SCAN": -1.0, "PBEsol": -1.6, "RPBE": -0.9, "optB86b-vdW": -1.0}}}, "the lowest form, in r²SCAN": {"form": "The guest is on a site of Mo, 0.45 Å from its centre. Empty site: Mo (2.4 Å from the guest).", "guest's nearest atoms' distances, Å": {"C": [2.23, 2.31, 2.32], "Mo": [2.75, 2.8, 2.82, 2.84]}, "guest's Bader charge, e": -0.21, "guest's Bader volume, Å³": 18.7, "guest's moment, μB": 0.0, "relaxation volume, Å³": -2.3, "atoms around the guest (x y z from it, Å)": "C 0.84 -1.79 -1.02; C -1.60 -0.24 1.65; C -1.64 1.29 -1.01; Mo 1.98 -0.22 -1.90; Mo 2.04 -1.79 0.71; Mo -0.36 1.25 2.51; Mo -0.44 2.81 -0.05; Mo -0.38 1.24 -2.66; Mo -0.44 -1.76 2.52; Mo -2.78 1.24 0.75; C 0.81 2.75 1.59; Mo -0.38 -3.26 -0.12; Mo -0.38 -1.81 -2.72; Mo -2.74 -1.76 0.76; Mo -2.86 -0.13 -1.90; C 3.10 1.27 -0.98"}, "the highest saddle, in r²SCAN": {"on a hop in which": "an atom of Mo moves 2.81 Å", "that atom's nearest atoms' distances, Å": {"C": [2.06, 2.29, 2.29], "Mo": [2.51, 2.53]}, "guest's nearest atoms' distances, Å": {"C": [2.22, 2.28, 2.28], "Mo": [2.86, 2.88]}, "guest's Bader charge, e": -0.34, "guest's Bader volume, Å³": 17.9, "guest's moment, μB": 0.0, "relaxation volume, Å³": 0.2, "atoms around the guest (x y z from it, Å)": "C -1.33 1.45 -1.03; C -1.53 0.04 1.69; C 1.15 -1.69 -1.02; Mo -0.07 1.30 2.55; Mo 2.36 1.45 0.79; Mo -0.14 2.93 -0.13; Mo 2.27 -0.12 -1.89; Mo 2.33 -1.67 0.69; Mo -0.16 -1.62 2.51; Mo -0.05 1.37 -2.68; Mo -2.45 -1.60 0.79; Mo -0.09 -3.10 -0.10; Mo -2.50 0.03 -1.88; Mo -0.06 -1.68 -2.71; C 1.04 2.88 1.61"}, "path": {"about": "Energies here are r²SCAN's with the quicker settings, over form A, which is the lowest with the final ones. These hops can be repeated without end, and each round advances the guest by 2.6 Å along [0 0 1] on average.", "forms": {"A": {"energy, eV": 0.0, "form": "The guest is on a site of Mo, 0.45 Å from its centre. Empty site: Mo (2.4 Å from the guest)."}, "B": {"energy, eV": 0.24, "form": "The guest is on a site of Mo, 0.5 Å from its centre. Empty site: Mo (2.5 Å from the guest)."}, "C": {"energy, eV": 0.49, "form": "The guest is on a site of Mo, 0.14 Å from its centre. Empty site: Mo (2.9 Å from the guest)."}, "D": {"energy, eV": 0.4, "form": "The guest is on a site of Mo, 0.28 Å from its centre. Empty site: Mo (2.9 Å from the guest)."}, "E": {"energy, eV": 0.44, "form": "The guest is on a site of Mo, 0.22 Å from its centre. Empty site: Mo (4.2 Å from the guest)."}, "F": {"energy, eV": 0.53, "form": "The guest is on a site of Mo, 0.26 Å from its centre. Empty site: Mo (5.7 Å from the guest)."}, "G": {"energy, eV": 0.54, "form": "The guest is on a site of Mo, 0.13 Å from its centre. Empty site: Mo (2.9 Å from the guest)."}, "H": {"energy, eV": 0.42, "form": "The guest is on a site of Mo, 0.16 Å from its centre. Empty site: Mo (3.0 Å from the guest)."}, "I": {"energy, eV": 0.24, "form": "The guest is on a site of Mo, 0.62 Å from its centre. Empty site: Mo (2.3 Å from the guest)."}}, "hops": [{"from": "B", "to": "C", "in which": "the guest moves 2.48 Å", "top, eV": 0.82}, {"from": "C", "to": "D", "in which": "an atom of Mo moves 2.81 Å", "top, eV": 2.72}, {"from": "D", "to": "E", "in which": "an atom of Mo moves 2.93 Å", "top, eV": 2.61}, {"from": "E", "to": "F", "in which": "an atom of Mo moves 3.07 Å", "top, eV": 2.69}, {"from": "F", "to": "G", "in which": "an atom of Mo moves 2.81 Å", "top, eV": 2.87}, {"from": "G", "to": "G", "in which": "the guest moves 2.88 Å", "top, eV": 2.48}, {"from": "G", "to": "F", "in which": "an atom of Mo moves 2.81 Å", "top, eV": 2.87}, {"from": "F", "to": "E", "in which": "an atom of Mo moves 3.07 Å", "top, eV": 2.69}, {"from": "E", "to": "D", "in which": "an atom of Mo moves 2.93 Å", "top, eV": 2.61}, {"from": "D", "to": "H", "in which": "the guest moves 2.87 Å", "top, eV": 1.03}, {"from": "H", "to": "I", "in which": "an atom of Mo moves 2.96 Å", "top, eV": 2.62}, {"from": "I", "to": "I", "in which": "the guest moves 1.76 Å", "top, eV": 0.31}, {"from": "I", "to": "H", "in which": "an atom of Mo moves 2.96 Å", "top, eV": 2.62}, {"from": "H", "to": "D", "in which": "the guest moves 2.87 Å", "top, eV": 1.03}, {"from": "D", "to": "C", "in which": "an atom of Mo moves 2.81 Å", "top, eV": 2.72}, {"from": "C", "to": "B", "in which": "the guest moves 2.48 Å", "top, eV": 0.82}]}, "run_times": ["r²SCAN relaxation of the perfect supercell, in our DFT code (144 atoms): 133 s on 16 vCPUs (AMD EPYC).", "r²SCAN single points at the full cutoff, on the fine mesh with a search for lower electronic states, and on the coarse mesh, in our DFT code, 3 runs (143 to 144 atoms): 696 to 875 s each on 32 vCPUs (AMD EPYC).", "single points in PBEsol, RPBE, optB86b-vdW, in our DFT code, 3 runs (143 to 144 atoms): 347 to 395 s each on 8 vCPUs (AMD EPYC).", "relaxations of a reference crystal or molecule in each functional, in our DFT code, 8 runs (1 to 12 atoms): 5 to 66 s each on 8 vCPUs (AMD EPYC, Intel Xeon).", "a search for forms and paths with the learned potential PET-OMat-S 1.0, which only proposes structures (143 atoms): 1,206 s on 8 vCPUs (AMD EPYC).", "a stretch of the search for the lowest path, which is many r²SCAN relaxations and elastic bands, in our DFT code, 8 runs (143 atoms): 2,457 to 3,330 s each on 16 vCPUs (AMD EPYC, Intel Xeon).", "r²SCAN single points at the full cutoff, on the fine mesh with a search for lower electronic states, and on the coarse mesh, in our DFT code, 7 runs (143 atoms): 46 to 55 s each on one H100.", "r²SCAN single points at the full cutoff, on the fine mesh with a search for lower electronic states, and on the coarse mesh, in our DFT code, 2 runs (143 atoms): 1,705 to 2,261 s each on 16 vCPUs (AMD EPYC 9755, Intel Xeon Platinum 8488C).", "single points in PBEsol, RPBE, optB86b-vdW, in our DFT code (143 atoms): 63 s on one H100.", "a search for single sites' forms with the learned potential PET-OMat-S 1.0, which only proposes structures, 2 runs (143 to 144 atoms): 105 to 343 s each on 4 vCPUs (AMD EPYC, Intel Xeon).", "r²SCAN relaxations of one site, in our DFT code, 2 runs (143 to 144 atoms): 139 to 1,645 s each on 8 vCPUs (AMD EPYC)."]}